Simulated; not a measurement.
{"formula": "Rb2ZnGeSe4", "space_group": "I-42m", "property": "band gap", "method": {"name": "HSE06, without phonons or spin–orbit coupling, but for the values that name the coupling", "program": "dft", "known_error": "In our tests on 150 semiconductors to which it gave 1 to 4 eV, HSE06 missed the measured gap by 0.3 eV on average, and was up to about 1 eV too narrow in ionic ones."}, "notes": ["The change that spin–orbit coupling makes to the gap is from HSE06 made self-consistent with it.", "In our tests on 16 gaps under 4 eV, HSE06 with the coupling was 0.2 eV narrower than measured on average, and it can be 1 eV narrower in an ionic crystal.", "Coordinates of k are in the reciprocal axes of the conventional cell."], "values": {"band_gap_eV": 2.66, "gap_type": "indirect", "valence_top_at": "Γ", "conduction_bottom_at": "zone-boundary point k = (1, 0, 0)", "least_direct_gap_eV": 3.04, "least_direct_gap_at": "zone-boundary point k = (1, 0, 0)", "band_gap_with_spin_orbit_eV": 2.52, "least_direct_gap_with_spin_orbit_eV": 3.03}, "structure": {"cell": {"a": 8.183, "c": 6.58}, "sites": [["Rb", "4c", 0, 0.5, 0], ["Zn", "2a", 0, 0, 0], ["Ge", "2b", 0, 0, 0.5], ["Se", "8i", 0.156, 0.156, 0.2638]], "relaxed_in": "r²SCAN+rVV10", "starting_structure": "a calculated one, made by putting other elements into a structure from the Materials Project or the Crystallography Open Database and relaxing it with the learned potential PET-OMat"}, "ground_state": {"method": "r²SCAN+rVV10", "program": "dft", "energy_above_hull_meV_per_atom": 7, "band_gap_eV": 2.04, "magnetic_order": "none"}, "run_times": {"this_property": ["HSE06 single point with band energies (8 atoms, 45 k-points, bands at 6 k-points): 25 s on 16 vCPUs (Intel Xeon).", "r²SCAN+SOC single point with band energies (8 atoms, 3×3×3 k-mesh, with a search for the band edges over many further k-points): 10 s on 16 vCPUs (Intel Xeon).", "HSE06+SOC single point with band energies (8 atoms, 45 k-points, bands at 1 k-point): 2.7 min on 16 vCPUs (Intel Xeon).", "r²SCAN single point, 2 runs (8 atoms): 13 s (45 k-points) and 20 s (192 k-points) on 4 vCPUs (Intel Xeon).", "r²SCAN single point with band energies, 2 runs (8 atoms, 45 k-points): 15 s (bands at 18 k-points) and 22 s (bands at 36 k-points) on 4 vCPUs (Intel Xeon).", "Together these used 57 vCPU-minutes."]}}